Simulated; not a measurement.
{"material": "amorphous SiO₂/largely crystalline HfO₂ with an oxide layer of 50% La and 50% Lu", "family": "dipole layers between amorphous silica and largely crystalline hafnia", "design": {"dopant": "La", "codopant": "Lu", "share": 50}, "added_cations_1e14_per_cm2": {"La": 3.63, "Lu": 3.63}, "method": "Learned potentials made this structure. NEP89 quenched the two films, and PET-MAD relaxed them, and then, with every mass set to 25 u, melted the middle of the stack at 5000 K, held it at 3200 K for 4.5 ps, cooled it to 1400 K in 9 ps and then to 100 K, and relaxed it. r²SCAN at 500 eV (PAW, Γ point, dipole correction) then relaxed it for up to 12 steps, towards 0.12 eV/Å. Atoms tagged 0 stayed where the potentials put them, and those tagged 2 moved as one body. The undoped stacks' and crystalline oxides' values were calculated beforehand in the DFT code, with the same PAW files. A threshold shift is the vacuum step of a blank, which is the same stack with a layer of HfO₂, less this stack's.", "check_against_measurements": "This method missed its check: for six elements, differences between mean shifts were 0.32 V off, where 0.25 was allowed and predicting no change gives 0.44. That supports a large change's direction, and not its size. The other quantities are unchecked. No measured shift was compared for Lu.", "limits": "There is no silicon channel, gate metal or fixed charge, and the layer was put at the interface by hand. The potentials have no explicit long-range electrostatics. PET-MAD's energies favour large dipoles more than r²SCAN's do, so it probably exaggerates differences between layers. The slab's free faces can set its gap. The melt's height is fixed by an assumed volume for each oxide, which the added thickness mostly repeats.", "note": "This is one small glass. Its step scatters from glass to glass by 0.6 to 1.2 V, depending on the layer, so only the mean of many is a prediction. A state's shares are as the DFT code divides it among the atoms, and another division would give other shares.", "zero_of_the_shifts": "The blank only adds HfO₂ to HfO₂, which should shift nothing, yet its vacuum step lies 0.26 ± 0.05 V from that of the stack with no layer, for an unknown cause. So the zero of these shifts is unsure by about that much, and those from the blank were mostly more negative than the measured ones.", "threshold_shift_of_all_cells_V": {"mean": -0.413, "standard_error": 0.068, "cells": 128, "mean_from_the_stack_with_no_layer": -0.148}, "r2SCAN": {"vacuum_step_hafnia_less_silica_eV": -0.961, "slab_gap_eV": 4.145, "highest_filled_state_shares": {"O": 0.95, "Si": 0.0, "Hf": 0.05, "Lu": 0.0, "La": 0.0}, "lowest_empty_state_shares": {"O": 0.38, "Si": 0.02, "Hf": 0.06, "Lu": 0.05, "La": 0.49}, "threshold_shift_V": -0.683, "largest_force_left_eV_per_angstrom": 0.81, "dopants": {"La": {"effective_coordination_number": 5.37, "oxygen_bond_angstrom": 2.424, "share_of_its_oxygens_on_Si": 0.32, "share_of_its_oxygens_on_Hf": 0.59}, "Lu": {"effective_coordination_number": 5.1, "oxygen_bond_angstrom": 2.216, "share_of_its_oxygens_on_Si": 0.5, "share_of_its_oxygens_on_Hf": 0.55}}, "Si_O_Si_bridges": 41, "oxygens_on_one_Si": 14, "O_O_bonds": 0}, "structure_from_the_learned_potentials": {"cell_angstrom": [10.5, 10.5, 29.0], "elements": "O O O O O O Si Si Si O O O Si O Si Si Si Si O O O O O Si O O O Si O O Si O O O Si O O O Si O O Si O O O O O Si Si O Si O O O O O Si O O Si O Si O Si Si Si O O Si O O O O Hf Hf O Hf Hf O O Hf O O O Hf O O O O O O O Hf O Hf O O O O O Hf Hf O O O Hf Hf Hf O Hf O Hf O O O Hf O Hf O O O O O Hf O O O O O Hf O O Hf O Hf O O O Hf O O Hf Hf O O O Lu La Lu La O O O O O O O O O O La Lu Lu La", "tags": "11001100000011010001100001110101101101101100000100001011100001010101011112222112122221212122212121222122211211112112121221211112221211111111221211111111111111111111", "positions_angstrom": [[8.899, 3.907, 11.323], [2.724, 4.78, 12.764], [2.245, 6.961, 5.797], [9.739, 0.756, 5.011], [3.129, 9.347, 12.228], [7.645, 9.984, 9.363], [4.377, 3.445, 6.579], [8.325, 4.834, 6.359], [2.793, 5.748, 6.726], [3.972, 4.904, 5.946], [1.731, 2.239, 8.649], [9.006, 8.667, 5.338], [3.715, 9.586, 10.75], [3.789, 8.089, 10.064], [6.05, 4.673, 8.587], [9.069, 0.05, 9.908], [5.438, 9.182, 6.415], [8.047, 7.608, 6.136], [8.058, 1.578, 6.782], [2.767, 0.24, 10.037], [3.379, 5.494, 10.415], [2.16, 9.079, 7.548], [0.265, 2.458, 6.587], [9.608, 6.411, 8.37], [4.755, 3.789, 8.139], [7.067, 3.816, 9.512], [4.571, 1.342, 16.315], [10.315, 0.761, 12.288], [3.973, 8.956, 5.74], [0.731, 1.512, 11.158], [6.451, 1.424, 6.659], [10.461, 9.683, 9.518], [10.251, 1.866, 16.749], [10.213, 9.863, 7.218], [9.984, 5.129, 11.201], [2.916, 2.867, 10.879], [1.187, 9.284, 5.14], [5.593, 6.079, 9.269], [9.931, 8.237, 15.97], [9.506, 5.06, 7.472], [9.476, 6.086, 9.963], [2.51, 4.41, 11.195], [5.422, 9.258, 8.058], [1.712, 4.614, 7.198], [3.032, 2.526, 6.465], [6.487, 8.022, 6.009], [5.645, 2.652, 5.947], [4.044, 6.609, 9.469], [9.346, 2.083, 5.921], [3.34, 6.514, 8.038], [2.411, 8.58, 6.012], [6.914, 4.845, 7.206], [4.107, 9.841, 14.612], [8.411, 7.38, 7.744], [0.812, 10.451, 13.273], [9.165, 10.343, 11.554], [2.031, 1.685, 10.156], [0.404, 7.352, 8.141], [8.251, 6.157, 5.422], [1.647, 2.975, 7.22], [6.047, 0.08, 5.856], [4.54, 0.92, 14.759], [5.942, 1.275, 8.192], [7.965, 2.836, 10.436], [10.173, 9.781, 5.597], [6.068, 10.356, 9.073], [8.738, 3.546, 5.438], [5.23, 10.216, 10.471], [0.667, 8.96, 8.162], [0.947, 4.576, 10.789], [9.499, 1.714, 13.331], [10.072, 5.805, 12.688], [8.553, 3.801, 15.023], [2.121, 4.444, 22.457], [9.118, 4.438, 22.463], [0.369, 0.303, 22.165], [0.374, 7.028, 23.558], [5.922, 0.514, 17.595], [8.694, 1.92, 18.959], [7.372, 5.553, 22.178], [8.64, 3.082, 16.861], [7.372, 0.304, 22.172], [5.623, 5.884, 23.989], [0.353, 3.024, 21.974], [3.87, 1.775, 23.558], [7.326, 4.178, 18.094], [2.119, 0.635, 23.975], [8.824, 7.178, 15.443], [5.618, 3.072, 23.942], [7.329, 9.764, 18.349], [2.129, 8.328, 23.921], [3.888, 8.277, 21.97], [0.365, 1.776, 23.557], [10.059, 4.322, 17.728], [3.879, 7.03, 23.558], [4.286, 9.949, 18.249], [9.124, 8.325, 23.935], [10.014, 8.297, 17.599], [2.125, 5.888, 23.981], [2.112, 3.074, 23.924], [5.624, 9.69, 22.454], [2.374, 10.496, 17.739], [9.12, 0.63, 23.983], [3.873, 0.304, 22.163], [5.629, 8.326, 23.933], [7.261, 2.997, 19.862], [3.883, 8.604, 19.742], [5.624, 4.439, 22.466], [0.24, 6.657, 19.656], [3.881, 3.184, 19.629], [2.206, 4.03, 20.292], [7.32, 8.483, 19.837], [5.615, 0.629, 23.981], [0.565, 0.1, 18.682], [2.251, 8.498, 18.283], [7.368, 1.776, 23.565], [8.982, 4.298, 20.326], [9.12, 9.689, 22.456], [5.664, 4.304, 20.271], [9.127, 5.882, 23.987], [3.878, 3.025, 21.977], [2.166, 9.499, 20.452], [3.876, 5.552, 22.173], [2.239, 9.252, 14.088], [6.016, 1.041, 14.065], [4.936, 7.052, 19.228], [7.566, 6.728, 18.902], [9.111, 3.073, 23.941], [7.366, 3.023, 21.98], [2.122, 9.694, 22.45], [4.223, 4.288, 18.04], [0.37, 5.55, 22.172], [5.697, 5.558, 18.198], [1.904, 4.29, 15.167], [9.292, 5.66, 18.92], [9.135, 9.274, 20.249], [5.726, 1.857, 19.154], [6.142, 9.368, 16.039], [0.534, 8.598, 19.583], [2.679, 1.789, 18.737], [0.368, 8.275, 21.972], [7.376, 7.03, 23.564], [5.007, 7.896, 15.271], [7.378, 8.274, 21.975], [7.525, 1.374, 16.557], [6.324, 7.734, 13.855], [3.922, 4.002, 14.357], [7.541, 9.729, 14.278], [1.366, 5.982, 14.11], [0.959, 2.084, 14.903], [8.92, 1.699, 9.68], [5.637, 9.45, 20.398], [7.064, 2.112, 11.52], [5.99, 4.21, 13.824], [1.906, 0.006, 15.796], [9.382, 9.748, 15.617], [5.539, 6.274, 16.305], [3.154, 7.357, 14.426], [0.756, 7.947, 15.02], [3.474, 1.965, 14.093], [0.51, 2.588, 19.512], [7.353, 2.581, 13.494], [9.189, 0.09, 17.653], [7.741, 5.8, 14.042]]}, "structure_after_r2SCAN": {"cell_angstrom": [10.5, 10.5, 29.0], "elements": "O O O O O O Si Si Si O O O Si O Si Si Si Si O O O O O Si O O O Si O O Si O O O Si O O O Si O O Si O O O O O Si Si O Si O O O O O Si O O Si O Si O Si Si Si O O Si O O O O Hf Hf O Hf Hf O O Hf O O O Hf O O O O O O O Hf O Hf O O O O O Hf Hf O O O Hf Hf Hf O Hf O Hf O O O Hf O Hf O O O O O Hf O O O O O Hf O O Hf O Hf O O O Hf O O Hf Hf O O O Lu La Lu La O O O O O O O O O O La Lu Lu La", "tags": "11001100000011010001100001110101101101101100000100001011100001010101011112222112122221212122212121222122211211112112121221211112221211111111221211111111111111111111", "positions_angstrom": [[9.081, 3.929, 11.204], [2.806, 4.557, 12.775], [2.245, 6.961, 5.797], [9.739, 0.756, 5.011], [3.39, 9.414, 12.194], [7.716, 9.997, 9.224], [4.377, 3.445, 6.579], [8.325, 4.834, 6.359], [2.793, 5.748, 6.726], [3.972, 4.904, 5.946], [1.731, 2.239, 8.649], [9.006, 8.667, 5.338], [3.835, 9.601, 10.682], [3.836, 8.099, 10.014], [6.05, 4.673, 8.587], [9.119, 0.097, 9.774], [5.438, 9.182, 6.415], [8.047, 7.608, 6.136], [8.058, 1.578, 6.782], [2.878, 0.231, 9.952], [3.48, 5.518, 10.464], [2.16, 9.079, 7.548], [0.265, 2.458, 6.587], [9.608, 6.411, 8.37], [4.755, 3.789, 8.139], [7.096, 3.832, 9.514], [4.903, 1.545, 15.9], [10.44, 0.611, 12.133], [3.973, 8.956, 5.74], [0.867, 1.507, 11.122], [6.451, 1.424, 6.659], [10.532, 9.724, 9.49], [10.702, 2.076, 16.204], [10.213, 9.863, 7.218], [10.181, 5.136, 11.132], [3.086, 2.842, 10.767], [1.187, 9.284, 5.14], [5.619, 6.092, 9.239], [10.078, 8.152, 15.66], [9.506, 5.06, 7.472], [9.568, 6.119, 9.962], [2.652, 4.355, 11.198], [5.422, 9.258, 8.058], [1.712, 4.614, 7.198], [3.032, 2.526, 6.465], [6.487, 8.022, 6.009], [5.645, 2.652, 5.947], [4.076, 6.609, 9.462], [9.346, 2.083, 5.921], [3.34, 6.514, 8.038], [2.411, 8.58, 6.012], [6.914, 4.845, 7.206], [4.236, 9.929, 14.548], [8.411, 7.38, 7.744], [0.903, 10.127, 12.92], [9.19, 10.314, 11.405], [2.16, 1.679, 10.106], [0.404, 7.352, 8.141], [8.251, 6.157, 5.422], [1.647, 2.975, 7.22], [6.047, 0.08, 5.856], [4.716, 0.973, 14.376], [5.942, 1.275, 8.192], [8.085, 2.877, 10.394], [10.173, 9.781, 5.597], [6.128, 10.356, 9.029], [8.738, 3.546, 5.438], [5.355, 10.197, 10.44], [0.667, 8.96, 8.162], [1.113, 4.544, 10.671], [9.67, 1.521, 13.221], [10.343, 5.838, 12.585], [9.07, 3.95, 14.507], [2.699, 4.56, 21.873], [9.696, 4.554, 21.879], [0.947, 0.419, 21.581], [0.952, 7.144, 22.974], [6.416, 0.629, 17.031], [9.186, 2.087, 18.334], [7.95, 5.669, 21.594], [9.126, 3.292, 16.332], [7.95, 0.42, 21.588], [6.202, 6.0, 23.405], [0.932, 3.14, 21.39], [4.448, 1.891, 22.974], [7.864, 4.383, 17.579], [2.697, 0.751, 23.391], [9.062, 6.93, 15.429], [6.196, 3.188, 23.358], [7.894, 10.038, 17.804], [2.707, 8.444, 23.337], [4.466, 8.393, 21.386], [0.943, 1.892, 22.973], [10.534, 4.567, 17.149], [4.457, 7.146, 22.973], [4.785, 10.108, 17.747], [9.703, 8.441, 23.351], [10.277, 8.367, 17.27], [2.703, 6.004, 23.397], [2.691, 3.19, 23.34], [6.202, 9.805, 21.869], [2.849, 10.617, 17.224], [9.699, 0.746, 23.399], [4.452, 0.42, 21.579], [6.207, 8.442, 23.349], [7.808, 3.156, 19.294], [4.391, 8.722, 19.175], [6.202, 4.555, 21.882], [0.672, 6.77, 19.107], [4.44, 3.238, 19.068], [2.818, 4.183, 19.694], [7.955, 8.721, 19.26], [6.194, 0.745, 23.397], [1.065, 0.23, 18.145], [2.695, 8.638, 17.682], [7.946, 1.892, 22.981], [9.531, 4.495, 19.723], [9.698, 9.805, 21.872], [6.166, 4.439, 19.674], [9.705, 5.998, 23.403], [4.456, 3.141, 21.393], [2.712, 9.625, 19.858], [4.454, 5.668, 21.589], [2.372, 9.238, 13.942], [6.145, 0.968, 13.651], [4.983, 6.972, 18.547], [7.859, 6.889, 18.47], [9.69, 3.189, 23.357], [7.944, 3.138, 21.396], [2.7, 9.81, 21.866], [4.838, 4.188, 17.28], [0.949, 5.666, 21.588], [6.17, 5.685, 17.694], [2.237, 4.302, 15.236], [9.699, 5.9, 18.276], [9.711, 9.511, 19.735], [6.276, 1.97, 18.654], [6.492, 9.5, 15.606], [1.041, 8.709, 19.062], [3.172, 1.907, 18.226], [0.946, 8.391, 21.388], [7.955, 7.146, 22.98], [5.292, 8.073, 14.929], [7.956, 8.39, 21.391], [7.849, 1.666, 15.867], [6.513, 7.87, 13.42], [4.385, 3.917, 15.078], [7.796, 9.804, 13.647], [1.721, 5.938, 14.049], [1.352, 2.312, 14.273], [9.004, 1.733, 9.572], [6.206, 9.444, 19.795], [7.278, 2.115, 11.51], [6.256, 4.167, 14.029], [2.003, 0.17, 15.405], [9.505, 9.606, 15.179], [6.0, 6.382, 15.778], [3.408, 7.403, 14.26], [0.938, 7.89, 14.795], [3.665, 2.073, 13.841], [1.035, 2.847, 18.884], [7.582, 2.577, 13.537], [9.761, 0.267, 17.048], [7.823, 5.873, 13.831]]}, "run_times": ["melt and quench of 2 cells with the learned potential PET-MAD, 64 runs (164 atoms): 2,017 to 5,329 s each on 4 vCPUs (AMD EPYC, Intel Xeon).", "r²SCAN relaxation, 128 runs (164 atoms): 129 to 757 s each on 16 vCPUs (AMD EPYC, Intel Xeon).", "HSE06 single point, 4 runs (164 atoms): 446 to 732 s each on 16 vCPUs (AMD EPYC, Intel Xeon)."]}